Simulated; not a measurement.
{"formula": "BeB2C2", "space_group": "Pmmn", "property": "surface energy and band edges", "of": {"face": "(0 1 0)", "termination": "Be, with B4C4 at 1.25 Å beneath it as cut"}, "method": {"name": "r²SCAN on a slab, with HSE06 for the band edges that are marked so", "program": "dft", "known_error": "In our tests on ten faces, ionisation energies were on average 0.4 eV off in HSE06 and 0.8 in r²SCAN, and up to 1.1 and 1.7 too low (MgO), and seven faces' affinities 0.3 and 0.4 eV off on average, and up to 0.9 and 1.2; the surface energy is untested."}, "notes": ["The cut breaks 7.9 Be–C (1.82 Å) bonds per nm², for the two new faces together.", "The slab is bare and stoichiometric. A learned potential (PET-OMat) chose its cut and starting positions, from which r²SCAN relaxed it, with its middle held. A reconstruction may have been missed."], "caution": "The crystal's structure or ground state is in some doubt; see the notes after the results.", "structure": {"origin_choice": 2, "cell": {"a": 5.414, "b": 6.134, "c": 4.684}, "sites": [["Be", "4e", 0.25, 0.0465, 0.182], ["B", "2a", 0.25, 0.25, 0.5204], ["B", "2b", 0.25, 0.75, 0.5021], ["B", "4f", 0.5017, 0.25, 0.007], ["C", "2a", 0.25, 0.25, 0.8547], ["C", "2b", 0.25, 0.75, 0.1671], ["C", "4f", 0.0071, 0.25, 0.3384]], "relaxed_in": "r²SCAN", "starting_structure": "a calculated one from the Materials Project", "slab": {"atoms": 60, "thickness_A": 18.4, "surface_cell": {"a": 4.68, "b": 5.41, "gamma": 90.0}}}, "values": {"surface_energy_J_per_m2": 1.02, "ionisation_energy_eV": 3.67, "electron_affinity_eV": 3.26, "ionisation_energy_hse06_eV": 4.25, "electron_affinity_hse06_eV": 3.15, "gap_at_face_eV": 0.42, "tensile_surface_stress_averaged_over_directions_N_per_m": -0.4, "outer_atoms_move_out_from_slab_middle_A": {"Be": -0.25}}, "ground_state": {"method": "r²SCAN", "program": "dft", "energy_above_hull_meV_per_atom": 12, "magnetic_order": "none"}, "notes_on_the_results": {"notes": ["The remaining notes are on the crystal's structure and ground state.", "In r²SCAN, a gap as narrow as this crystal's is often half the real one, or less."]}, "run_times": {"this_property": ["The learned potential PET-OMat, first guess at the structure, which DFT may not use (20 atoms): 19 s on 4 vCPUs (Intel Xeon).", "The learned potential PET-OMat, screening and relaxations of candidate slabs, 5 runs: from 7 s (at most 128 atoms) to 8.1 min (at most 128 atoms, 12 faces) on 16 vCPUs, summing to 20 min.", "r²SCAN relaxation in a fixed cell (40 atoms, 25 k-points, cell with vacuum, 5 steps): 10 s on 16 vCPUs (AMD EPYC).", "r²SCAN single point (40 atoms, 36 k-points, cell with vacuum): 8 s on 16 vCPUs (AMD EPYC).", "r²SCAN single point (20 atoms, 6×6×6 k-mesh): 7 s on 4 vCPUs (AMD EPYC 9R45).", "r²SCAN relaxation in a fixed cell, 5 runs (cell with vacuum): from 12 s (60 atoms, 25 k-points, 3 steps) to 1.7 min (220 atoms, 9 k-points, 10 steps) on 16 vCPUs (AMD EPYC), summing to 3.4 min.", "r²SCAN single point, 8 runs: from 5 s (60 atoms, 9 k-points, cell with vacuum) to 57 s (220 atoms, 9 k-points, cell with vacuum) on 16 vCPUs (AMD EPYC), summing to 2.9 min.", "r²SCAN single point, 2 runs: 10 s (40 atoms, 12 k-points, cell with vacuum) and 14 s (20 atoms, 240 k-points) on 4 vCPUs (AMD EPYC).", "r²SCAN single point with band energies, 3 runs (cell with vacuum): from 22 s (60 atoms, 36 k-points, bands at 28 k-points) to 1.9 min (220 atoms, 9 k-points, bands at 14 k-points) on 16 vCPUs (AMD EPYC), summing to 3.2 min.", "r²SCAN single point with band energies (20 atoms, 108 k-points, bands at 1 k-point): 8 s on 4 vCPUs (AMD EPYC).", "HSE06 single point with band energies (20 atoms, 108 k-points, bands at 2 k-points): 14 s on 16 vCPUs (AMD EPYC).", "HSE06 single point, 3 runs (cell with vacuum): from 22 s (40 atoms, 12 k-points) to 2.9 min (140 atoms, 4 k-points) on 16 vCPUs (AMD EPYC), summing to 3.9 min.", "Together these used 9.1 vCPU-hours.", "These runs were for 3 cuts of its faces together."]}}